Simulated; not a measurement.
{"defect": "a vacancy of C", "passivant": "4 H", "place": "3.8 Å into the 4H-SiC from interface 1, the Si face, (0001), of 4H-SiC under nitrided SiO₂", "stack": "nitrided SiO₂ on the polar faces of 4H-SiC", "series": ["H at one C vacancy (at C131, a vacancy of C) in a stack of nitrided SiO₂ on the polar faces of 4H-SiC, by the number of passivating atoms"], "model": "The clean cell has 283 atoms and is 11.1 × 11.1 Å in the plane. It repeats 15 Å of 4H-SiC and 12 Å of amorphous SiO₂, with no vacuum. In the plane the 4H-SiC has r²SCAN's lattice constant (a = 3.078 Å). The film is one small, fully bonded network of about 2.3 g/cm³, which stands in for the glass. It has five N atoms near interface 1, but its band edges and permittivity are taken as the pure oxide's. Interface 1 has six Si–O and five Si–N bonds to the film, with one C adatom on three Si. Interface 2 has three C–Si and three C–O bonds to the film, with eight threefold N atoms in place of C. The cell is one of 48 networks that were annealed by switching bonds under a model of springs, with three H atoms on chosen sorts of site. The learned potential PET-MAD relaxed the lowest, and r²SCAN chose among eight for a low energy, a clean gap, a small field in the channel and a usual density. The cell was aged until 47 anneals and pushes with PET-MAD proposed nothing that r²SCAN put 0.01 eV lower. r²SCAN then relaxed its atoms and its period. A real interface has many local structures, and this is only one.", "method": "Plane-wave PAW DFT in our DFT code, with waves that fade out about a cutoff of 510 eV and end at 561, the one k-point (¼, ¼, ¼) and 0.01 eV of Gaussian smearing. The meta-GGA r²SCAN and the screened hybrid HSE06 each relaxed all the atoms, at a fixed lattice. The learned potential PET-MAD, which knows no charge, relaxed 78 starts of the bare defect and 56 with the passivant, and proposed their forms. Rough neutral single points, and then the relaxed states' orbitals, suggested which charges could be stable with the Fermi level between about -0.2 and 3.4 eV on HSE06's scale below. No charge past ±4 was tried, nor past ±2 in a cell that differs from the clean one only by an O atom or an added H. r²SCAN relaxed the likeliest forms, and any that were built by rule, with the charge +4, +3, +2, +1, 0, −1, −2, −3 or −4 when bare and +4, +3, +2, +1 or 0 with the passivant. In each charge that the bare defect or the passivated one held, it also relaxed any new form among the lowest two that another learned potential found from those forms and 32 or more distortions. For the bare and the passivated defect that search had two rounds, whose starts and forms are counted together, repeats included. The second had more and other distortions, and handed up to twice as many forms to r²SCAN. HSE06 relaxed the lowest of them, and further starts. Each charge's lowest state was then solved again with a free spin and a search for lower electronic states. A charge counts only if it stays at the defect, and its periodic images are removed by this study's own solution of Komsa and Pasquarello's model for layered dielectrics. The single points are only of the charges that HSE06 holds. So small a cell can't show a shallow level. A layer's band edges are calculated apart, in the same functional on a k-mesh, and lined up by the potential at its inner atoms. They are the bulk material's, and lack a thin layer's confinement, though a monolayer's are those of the lone sheet. A crystal's have r²SCAN's shift from spin–orbit coupling, which nothing else has, and a glass's lie in the tails of its bands. No energy has vibrations or temperature.", "known_errors": "Against 10 measured activation energies of H₂'s reaction with dangling bonds and of the H's loss, with zero-point terms, HSE06 was 0.35 eV off on average (16% of their size). That missed our marks, but beat predicting no change between like cases. The others' mean misses were: HISS 0.36 eV (17%), r²SCAN 0.39 eV (18%). At the Si and Ge of a channel, its barriers counted from H₂ in the gas were on average 0.33 eV too low (21%), and its energies to free an H atom 0.48 eV too high (18%). Some of the measured barriers count from H₂ dissolved in the oxide, which could move that first error by 0.1 eV (6%) either way. Those are all in Si, SiGe, SiC or SiO₂, and no other material's, passivant's or step's energy was checked. r²SCAN's anharmonic X–H stretches were on average 2.6% from 12 measured ones, some of them on free surfaces. That failed our check, as it did no better between like cases than predicting no change. Against 10 measured levels of dangling bonds at Si and SiC under SiO₂, HSE06 was 0.58 eV off on average (28% of the gap). That failed our check, as it did no better between like cases than predicting no change. On Si its +1/0 levels were on average 0.31 eV too low (28%), and its 0/−1 levels 0.13 eV too high (12%). On SiC those of a C adatom over a second-layer C, which may not be the measured centre, were 2.01 eV too high (62%). On the hollow site, which was tried afterwards, its +1/0 level was 0.43 eV too low (13%), and its 0/−1 level 0.92 eV too high (28%). Against 46 measured levels of main-group defects in bulk crystals, placed in the middle of such stacks' channels, HSE06 gave a value for 43, and was 0.13 eV off on average (7% of the gap). That missed our marks, but beat predicting no change between like cases. Against 24 measured levels of transition metals placed likewise, HSE06 was 0.18 eV off on average (13% of the gap). That passed our check. Against 9 measured levels in insulators, which are less surely assigned, HSE06 gave a value for 7, and was 0.54 eV off on average (8% of the insulator's calculated gap), mostly too low. That missed our marks, but beat predicting no change between like cases. Against 36 measured valence offsets at insulators, HSE06 was 0.73 eV off on average (36% of their size), mostly too low. That missed our marks, but beat predicting no change between like cases. HSE06's isotropic hyperfine couplings were a median of 22% from 9 measured ones. That missed our marks, but beat predicting no change between like cases. A 4×4 k-mesh moved r²SCAN's formation energies of seven defects by up to 0.03 eV (about 1%) in a stack on Si that is 12 Å wide, and a Si vacancy's by 0.18 eV (about 5%) in one of 11 Å. The search for forms had one round unless the method says two, and it can miss a lower one, above all in a glass. After one round, a harder search put some charge over 0.1 eV lower in r²SCAN in 18 of 70 random defects, by 0.55 eV on average (19% of those formation energies) and up to 1.3. After two, a third round did so in 8 of 50 others, by 0.47 eV on average (23% of those formation energies) and up to 1.0. A state with fewer than two unpaired electrons had our DFT code's light search for lower electronic states, and its standard one lowered none of 180 such states. In 139 defects, VASP's r²SCAN levels on the same structures differed by 0.02 eV on average (0.8% of the first layer's HSE06 gap). In 73 cases drawn at random, a wider search from another seed found a passivated form over 0.1 eV lower in r²SCAN for 21, by up to 3.44 eV (74% of its binding energy). In 69 cases, VASP's r²SCAN binding energy on the same structures differed by 0.03 eV on average (0.5%).", "notes": ["The lone interstitial: In HSE06's charge +1 it brings the new bonds Si106–H284 and C121–H284. In HSE06's charge −1 it brings the new bonds Si76–H284, Si81–H284, Si87–H284 and Si116–H284.", "Bare: In charge −1 the atoms ended in different forms in HSE06 and r²SCAN, so part of their difference is one of structure.", "With the passivant: At a level outside the gap of 4H-SiC, one of the two charges would in time give its carrier to those bands. It stays at the defect here, since this thin cell's gap is wider or its own atoms hold it.", "The interstitial H that some binding energies count from isn't at the named place in every charge. In HSE06 its charge −1 lies 7.1 Å into the 4H-SiC."], "conventions": "Edges, levels and orbitals count from each functional's own valence edge of 4H-SiC, where that layer comes nearest to the bare defect, though a lone interstitial inside that layer counts from the edge at its own place. A built-in field makes that edge vary with depth, which moves any energy that changes the charge. A binding energy is what it takes to remove the passivant, and a reaction energy is negative where passivation gives energy off. An energy at an edge or at mid-gap has the Fermi level there in 4H-SiC, and each defect in its lowest held charge. Atoms keep their numbers in the clean stack, added ones follow those, and z runs across the layers. Each near atom is at its periodic image nearest the defect, so a bond may cross the cell's edge. An IAO charge is an atom's charge in our DFT code's intrinsic atomic orbitals.", "band_edges_eV": {"HSE06": {"4H-SiC": {"valence": 0.0, "conduction": 3.13}, "amorphous SiO₂": {"valence": -2.51, "conduction": 4.96}}, "HISS": {"4H-SiC": {"valence": 0.0, "conduction": 3.67}, "amorphous SiO₂": {"valence": -2.9, "conduction": 5.65}}, "TASK": {"4H-SiC": {"valence": 0.0, "conduction": 2.96}, "amorphous SiO₂": {"valence": -2.34, "conduction": 6.16}}, "r²SCAN": {"4H-SiC": {"valence": 0.0, "conduction": 2.6}, "amorphous SiO₂": {"valence": -2.08, "conduction": 4.28}}, "G₀W₀ from HSE06, in the bulk crystal, on HSE06's scale, with no like correction to the defect's levels": {"known_error": "G₀W₀'s edges aren't shown to be better than the hybrids'. It has no vertex terms or vibrations, its gap of Si is 1.41 eV, or 26% over the 1.12 measured at room temperature, and a start from r²SCAN made seven crystals' gaps 6 to 15% narrower.", "4H-SiC": {"valence": -0.68, "conduction": 3.01}}}, "binding_energy_eV": {"against 4 free H atoms": {"with both in charge +2": {"HSE06": 7.79, "HISS": 7.96, "r²SCAN": 8.02}, "with both in charge +1": {"HSE06": 7.68, "HISS": 7.84, "r²SCAN": 7.98}, "with both in charge 0": {"HSE06": 9.46, "HISS": 9.77, "r²SCAN": 9.85}, "at the valence edge": {"HSE06": 7.79, "HISS": 7.96, "r²SCAN": 8.02}, "at mid-gap": {"HSE06": 9.45, "HISS": 9.65, "r²SCAN": 9.84}, "at the conduction edge": {"HSE06": 8.36, "HISS": 8.38, "r²SCAN": 8.85}}, "against 4 separate atoms of interstitial H, as found at one place 4.9 Å into the 4H-SiC": {"at the valence edge, where HSE06 gives that the charge +1": {"HSE06": 1.17, "r²SCAN": 2.73}, "at mid-gap, where HSE06 gives that the charge +1": {"HSE06": 9.11, "r²SCAN": 9.76}, "at the conduction edge, where HSE06 gives that the charge −1": {"HSE06": 3.46, "r²SCAN": 4.24}}}, "reaction_energy_at_mid-gap_eV": {"exchanging atoms with H₂ molecules": {"HSE06": -0.39, "HISS": -0.6, "r²SCAN": -0.5}}, "effect on the gap of 4H-SiC": {"bare, it has a deep level in the gap; with the passivant, it has a deep level in the gap": ["HSE06", "HISS", "TASK", "r²SCAN"]}, "lowest_held_charges_as_the_Fermi_level_rises_through_that_gap": {"bare": {"HSE06": ["+2", "+1", "0", "−2"], "HISS": ["+2", "+1", "0", "−2"], "TASK": ["+2", "+1", "0", "−2"], "r²SCAN": ["+2", "+1", "0", "−2"]}, "passivated": {"HSE06": ["+2", "0"], "HISS": ["+2", "0"], "TASK": ["+2", "0"], "r²SCAN": ["+2", "0"]}}, "charge_transition_levels_eV": {"bare": {"+2/+1": {"HSE06": 1.45, "HISS": 1.8, "TASK": 1.17, "r²SCAN": 1.03}, "+1/0": {"HSE06": 1.58, "HISS": 1.95, "TASK": 1.33, "r²SCAN": 1.31}, "0/−1, which are never the lowest together in HSE06": {"HSE06": 2.67, "HISS": 3.11, "TASK": 2.35, "r²SCAN": 2.15}, "0/−2": {"HSE06": 2.58, "HISS": 2.98, "TASK": 2.18, "r²SCAN": 2.11}, "−1/−2, which are never the lowest together in HSE06": {"HSE06": 2.49, "HISS": 2.85, "TASK": 2.02, "r²SCAN": 2.06}}, "passivated": {"+2/+1, which are never the lowest together in HSE06": {"HSE06": 1.55, "HISS": 1.92, "TASK": 1.29, "r²SCAN": 1.06}, "+2/0": {"HSE06": 0.67, "HISS": 0.97, "TASK": 0.27, "r²SCAN": 0.25}, "+1/0, which are never the lowest together in HSE06": {"HSE06": -0.2, "HISS": 0.03, "TASK": -0.74, "r²SCAN": -0.56}}}, "agreement_of_the_functionals": {"spread_of_the_binding_energy_at_mid-gap": "0.39 eV, or 4% of HSE06's binding energy", "all_give_the_reaction_with_the_elements_one_sign": true}, "bare_at_mid-gap_in_HSE06": [{"charge": "+1", "net_spin_moment_mu_B": 1, "atoms": [{"atom": "Si147", "bonds_angstrom": {"C132": 1.862, "C125": 1.866, "C162": 1.894}, "bond_angles_degrees": [108.8, 110.0, 112.2], "iao_charge": 0.86, "iao_charge_in_the_clean_stack": 1.06}, {"atom": "Si136", "bonds_angstrom": {"C121": 1.87, "C122": 1.908, "C151": 1.937}, "bond_angles_degrees": [106.7, 114.6, 115.3], "iao_charge": 0.8, "iao_charge_in_the_clean_stack": 1.05}, {"atom": "Si141", "bonds_angstrom": {"C156": 1.841, "C124": 1.849, "C128": 1.894}, "bond_angles_degrees": [110.4, 111.2, 113.5], "iao_charge": 0.86, "iao_charge_in_the_clean_stack": 1.06}, {"atom": "Si116", "bonds_angstrom": {"C102": 1.853, "C91": 1.879, "C96": 1.88}, "bond_angles_degrees": [108.1, 112.5, 113.0], "iao_charge": 0.76, "iao_charge_in_the_clean_stack": 1.05}], "distances_across_the_defect_angstrom": {"Si147–Si116": 3.05, "Si136–Si141": 3.11, "Si147–Si136": 3.14, "Si147–Si141": 3.19, "Si141–Si116": 3.31, "Si136–Si116": 3.31}, "largest_move_of_a_host_atom_angstrom": {"within 5 Å": 0.13, "beyond": 0.06}, "hirshfeld_spins": {"Si116": 0.23, "Si136": 0.15, "Si141": 0.12, "Si147": 0.05}, "hyperfine_couplings_MHz": [{"atom": "Si116", "isotope": "Si-29", "isotropic": -225.1, "principal_values": [-294.5, -191.1, -189.6]}, {"atom": "Si136", "isotope": "Si-29", "isotropic": -127.4, "principal_values": [-165.9, -109.3, -107.0]}, {"atom": "Si141", "isotope": "Si-29", "isotropic": -73.3, "principal_values": [-101.2, -60.1, -58.6]}, {"atom": "Si147", "isotope": "Si-29", "isotropic": -26.3, "principal_values": [-32.8, -24.2, -21.8]}], "localised_orbitals": [{"eV": 0.99, "spin": "up", "filling": 1.0, "share_on_the_near_atoms": 0.77, "largest_shares": {"Si116": 0.2, "Si136": 0.14, "Si141": 0.11, "Si147": 0.06}}, {"eV": 2.15, "spin": "down", "filling": 0.0, "share_on_the_near_atoms": 0.72, "largest_shares": {"Si116": 0.17, "Si136": 0.12, "Si141": 0.12, "Si147": 0.08}}, {"eV": 2.35, "spin": "up", "filling": 0.0, "share_on_the_near_atoms": 0.72, "largest_shares": {"Si141": 0.17, "Si147": 0.14, "Si136": 0.11, "Si116": 0.06}}, {"eV": 2.51, "spin": "down", "filling": 0.0, "share_on_the_near_atoms": 0.69, "largest_shares": {"Si141": 0.15, "Si147": 0.14, "Si136": 0.1, "Si116": 0.07}}], "included_correction_for_periodic_images_eV": 0.08}], "passivated_in_HSE06": [{"charge": "+2", "net_spin_moment_mu_B": 0, "atoms": [{"atom": "H284", "bonds_angstrom": {"C122": 1.115}, "iao_charge": 0.22}, {"atom": "H285", "bonds_angstrom": {"Si136": 1.459}, "iao_charge": -0.17}, {"atom": "H286", "bonds_angstrom": {"Si147": 1.629, "Si141": 1.679}, "bond_angles_degrees": [163.4], "iao_charge": -0.19}, {"atom": "H287", "bonds_angstrom": {"Si116": 1.464}, "iao_charge": -0.19}, {"atom": "Si147", "bonds_angstrom": {"H286": 1.629, "C132": 1.829, "C162": 1.853, "C125": 1.881}, "bond_angles_degrees": [89.0, 93.0, 112.0, 112.7, 118.7, 129.7], "iao_charge": 1.05, "iao_charge_in_the_clean_stack": 1.06}, {"atom": "Si136", "bonds_angstrom": {"H285": 1.459, "C121": 1.856, "C151": 1.901, "C122": 1.937}, "bond_angles_degrees": [95.2, 98.5, 106.0, 109.5, 117.7, 126.2], "iao_charge": 0.96, "iao_charge_in_the_clean_stack": 1.05}, {"atom": "Si141", "bonds_angstrom": {"H286": 1.679, "C156": 1.833, "C128": 1.852, "C124": 1.863}, "bond_angles_degrees": [86.7, 96.0, 112.0, 112.8, 118.3, 129.1], "iao_charge": 1.07, "iao_charge_in_the_clean_stack": 1.06}, {"atom": "Si116", "bonds_angstrom": {"H287": 1.464, "C102": 1.851, "C96": 1.861, "C91": 1.869}, "bond_angles_degrees": [98.4, 101.5, 112.5, 113.1, 113.4, 116.3], "iao_charge": 0.92, "iao_charge_in_the_clean_stack": 1.05}], "distances_across_the_defect_angstrom": {"Si147–Si141": 3.27, "Si136–Si141": 3.42, "Si147–Si116": 3.45, "Si147–Si136": 3.54, "Si141–Si116": 3.55, "Si136–Si116": 3.69}, "new_bonds_angstrom": {"Si116–H287": 1.46, "C122–H284": 1.11, "Si136–H285": 1.46, "Si141–H286": 1.68, "Si147–H286": 1.63}, "largest_move_of_a_host_atom_angstrom": {"within 5 Å": 0.41, "beyond": 0.11}, "localised_orbitals": [{"eV": 1.87, "spin": "both", "filling": 0.0, "share_on_the_near_atoms": 0.74, "largest_shares": {"Si147": 0.14, "Si141": 0.12, "H286": 0.1, "H285": 0.07}}], "included_correction_for_periodic_images_eV": 0.29}, {"charge": "+1", "net_spin_moment_mu_B": 1, "atoms": [{"atom": "H284", "bonds_angstrom": {"Si147": 1.537}, "iao_charge": -0.01}, {"atom": "H285", "bonds_angstrom": {"Si136": 1.519}, "iao_charge": -0.17}, {"atom": "H286", "bonds_angstrom": {"Si141": 1.675}, "iao_charge": -0.03}, {"atom": "H287", "bonds_angstrom": {"Si116": 1.472}, "iao_charge": -0.16}, {"atom": "Si147", "bonds_angstrom": {"H284": 1.537, "C132": 1.845, "C125": 1.857, "C162": 1.858}, "bond_angles_degrees": [94.2, 98.7, 113.0, 115.3, 115.6, 116.5], "iao_charge": 0.97, "iao_charge_in_the_clean_stack": 1.06}, {"atom": "Si136", "bonds_angstrom": {"H285": 1.519, "C121": 1.863, "C122": 1.892, "C151": 1.952}, "bond_angles_degrees": [88.6, 96.6, 107.9, 117.7, 119.8, 124.3], "iao_charge": 0.94, "iao_charge_in_the_clean_stack": 1.05}, {"atom": "Si141", "bonds_angstrom": {"H286": 1.675, "C156": 1.845, "C124": 1.847, "C128": 1.877}, "bond_angles_degrees": [85.1, 97.1, 112.6, 114.5, 116.1, 128.3], "iao_charge": 0.95, "iao_charge_in_the_clean_stack": 1.06}, {"atom": "Si116", "bonds_angstrom": {"H287": 1.472, "C91": 1.848, "C96": 1.856, "C102": 1.871}, "bond_angles_degrees": [92.8, 101.3, 112.7, 114.2, 116.0, 117.8], "iao_charge": 0.93, "iao_charge_in_the_clean_stack": 1.05}], "distances_across_the_defect_angstrom": {"Si136–Si141": 3.39, "Si147–Si141": 3.47, "Si147–Si136": 3.5, "Si141–Si116": 3.51, "Si136–Si116": 3.54, "Si147–Si116": 3.54}, "new_bonds_angstrom": {"Si116–H287": 1.47, "Si136–H285": 1.52, "Si141–H286": 1.67, "Si147–H284": 1.54}, "largest_move_of_a_host_atom_angstrom": {"within 5 Å": 0.29, "beyond": 0.07}, "hirshfeld_spins": {"Si141": 0.14, "H286": 0.1, "Si147": 0.09, "C128": 0.09}, "hyperfine_couplings_MHz": [{"atom": "H286", "isotope": "H-1", "isotropic": 258.3, "principal_values": [240.4, 248.6, 286.0]}, {"atom": "H284", "isotope": "H-1", "isotropic": 239.1, "principal_values": [226.8, 235.9, 254.7]}, {"atom": "Si141", "isotope": "Si-29", "isotropic": -53.7, "principal_values": [-102.8, -30.3, -27.9]}, {"atom": "Si147", "isotope": "Si-29", "isotropic": -39.5, "principal_values": [-62.6, -28.8, -27.0]}], "localised_orbitals": [{"eV": -0.21, "spin": "up", "filling": 1.0, "share_on_the_near_atoms": 0.73, "largest_shares": {"H286": 0.12, "H284": 0.1, "C128": 0.09, "C125": 0.06}}, {"eV": 1.01, "spin": "down", "filling": 0.0, "share_on_the_near_atoms": 0.81, "largest_shares": {"H286": 0.15, "H284": 0.13, "Si141": 0.08, "C128": 0.08}}], "included_correction_for_periodic_images_eV": 0.07}, {"charge": "0", "net_spin_moment_mu_B": 0, "atoms": [{"atom": "H284", "bonds_angstrom": {"Si147": 1.612, "Si136": 1.618}, "bond_angles_degrees": [174.1], "iao_charge": -0.18}, {"atom": "H285", "bonds_angstrom": {"Si136": 1.615, "Si141": 1.644}, "bond_angles_degrees": [174.8], "iao_charge": -0.19}, {"atom": "H286", "bonds_angstrom": {"Si141": 1.627, "Si147": 1.636}, "bond_angles_degrees": [167.3], "iao_charge": -0.18}, {"atom": "H287", "bonds_angstrom": {"Si116": 1.448}, "iao_charge": -0.16}, {"atom": "Si147", "bonds_angstrom": {"H284": 1.612, "H286": 1.636, "C162": 1.874, "C132": 1.892, "C125": 1.897}, "iao_charge": 0.97, "iao_charge_in_the_clean_stack": 1.06}, {"atom": "Si136", "bonds_angstrom": {"H285": 1.615, "H284": 1.618, "C121": 1.903, "C122": 1.908, "C151": 1.967}, "iao_charge": 0.97, "iao_charge_in_the_clean_stack": 1.05}, {"atom": "Si141", "bonds_angstrom": {"H286": 1.627, "H285": 1.644, "C156": 1.862, "C124": 1.886, "C128": 1.899}, "iao_charge": 0.97, "iao_charge_in_the_clean_stack": 1.06}, {"atom": "Si116", "bonds_angstrom": {"H287": 1.448, "C91": 1.857, "C96": 1.863, "C102": 1.867}, "bond_angles_degrees": [101.3, 106.1, 107.1, 113.2, 113.8, 114.1], "iao_charge": 0.91, "iao_charge_in_the_clean_stack": 1.05}], "distances_across_the_defect_angstrom": {"Si147–Si136": 3.23, "Si147–Si141": 3.24, "Si136–Si141": 3.26, "Si147–Si116": 3.42, "Si141–Si116": 3.45, "Si136–Si116": 3.45}, "new_bonds_angstrom": {"Si116–H287": 1.45, "Si136–H284": 1.62, "Si136–H285": 1.62, "Si141–H285": 1.64, "Si141–H286": 1.63, "Si147–H284": 1.61, "Si147–H286": 1.64}, "largest_move_of_a_host_atom_angstrom": {"within 5 Å": 0.23, "beyond": 0.07}, "included_correction_for_periodic_images_eV": 0.0, "near_atoms_angstrom": {"H287": [-0.08, 0.07, -0.95], "H286": [0.71, -0.7, 0.3], "H284": [0.27, 0.93, 0.43], "H285": [-0.92, -0.28, 0.46], "Si136": [-1.31, 1.29, 0.53], "Si147": [1.82, 0.49, 0.47], "Si141": [-0.43, -1.85, 0.49], "Si116": [0.02, -0.01, -2.39], "C162": [1.77, 0.45, 2.34], "C156": [-0.43, -1.82, 2.36], "C122": [-0.81, 2.9, -0.37], "C121": [-2.95, 0.76, -0.28], "C151": [-1.27, 1.27, 2.49], "C124": [-2.11, -2.25, -0.25], "C125": [2.18, 2.19, -0.28], "C132": [3.03, -0.77, -0.26], "C128": [0.87, -3.02, -0.25], "C96": [-0.4, -1.77, -2.84], "C102": [1.76, 0.48, -2.85], "C91": [-1.28, 1.23, -2.91], "Si167": [0.51, 1.72, 2.94], "Si172": [-1.68, -0.52, 3.0], "Si150": [-3.36, -0.97, 0.36], "Si139": [0.87, 3.41, 0.35], "Si146": [2.58, -2.51, 0.38]}}], "hydrogen's_vibrations_in_r²SCAN": {"charge": "0", "stretches_with_only_that_bond's_atoms_moving_per_cm": [{"bond": "Si116–H287", "length_angstrom": 1.443, "with_H": {"harmonic": 2493, "anharmonic_fundamental": 2443}, "with_D": {"harmonic": 1794, "anharmonic_fundamental": 1767}}], "harmonic_modes_of_its_H_with_all_other_atoms_held_per_cm": [560, 588, 868, 955, 1000, 1046, 1101, 1227, 1435, 2058, 2111, 2473], "their_zero_point_energy_eV": {"H": 0.956, "D": 0.676}}, "higher_forms_with_the_passivant": {"charge +2": {"HSE06": [{"eV_higher": 0.1, "net_spin_moment_mu_B": 0, "new_bonds_angstrom": {"Si107–H284": 1.82, "Si116–H286": 1.46, "C122–H284": 1.11, "Si136–H285": 1.72, "Si136–H287": 1.77, "Si141–H285": 1.56, "Si147–H287": 1.54}}], "r²SCAN": [{"eV_higher": 0.07, "net_spin_moment_mu_B": 0, "new_bonds_angstrom": {"Si107–H284": 1.81, "Si116–H286": 1.46, "C122–H284": 1.11, "Si136–H285": 1.71, "Si136–H287": 1.75, "Si141–H285": 1.56, "Si147–H287": 1.54}}, {"eV_higher": 0.24, "net_spin_moment_mu_B": 0, "new_bonds_angstrom": {"Si106–H285": 1.75, "Si116–H287": 1.45, "C121–H285": 1.11, "Si136–H284": 1.49, "Si141–H286": 1.56, "Si147–H286": 1.76}, "broken_bonds_angstrom": {"Si106–C121": 2.56}}, {"eV_higher": 0.41, "net_spin_moment_mu_B": 0, "new_bonds_angstrom": {"Si116–H287": 1.47, "C128–H286": 1.13, "Si136–H284": 1.67, "Si141–H285": 1.48, "Si147–H284": 1.6}}, {"eV_higher": 0.44, "net_spin_moment_mu_B": 0, "new_bonds_angstrom": {"Si116–H285": 1.64, "Si136–H284": 1.6, "Si141–H286": 1.52, "Si147–H284": 1.78, "H285–H287": 0.84}}, {"eV_higher": 0.59, "net_spin_moment_mu_B": 0, "new_bonds_angstrom": {"C91–H287": 1.12, "Si116–H286": 1.46, "Si116–H287": 1.81, "Si136–H284": 1.73, "Si136–H285": 1.82, "Si141–H285": 1.53, "Si147–H284": 1.56}}, {"eV_higher": 1.61, "net_spin_moment_mu_B": 0, "new_bonds_angstrom": {"Si116–H287": 1.63, "C125–H284": 1.08, "C132–H286": 1.1, "Si136–H285": 1.5, "Si141–Si147": 2.29, "Si147–H285": 1.63, "Si147–H287": 1.59}, "broken_bonds_angstrom": {"C125–Si147": 2.96}}]}, "charge +1": {"HSE06": [{"eV_higher": 0.09, "net_spin_moment_mu_B": 1, "new_bonds_angstrom": {"Si116–H287": 1.47, "C122–H284": 1.12, "Si136–H285": 1.49, "Si141–H286": 1.66, "Si147–H286": 1.61}}], "r²SCAN": [{"eV_higher": 0.17, "net_spin_moment_mu_B": 1, "new_bonds_angstrom": {"Si116–H287": 1.47, "C122–H284": 1.11, "Si136–H285": 1.5, "Si141–H285": 1.79, "Si141–H286": 1.67, "Si147–H286": 1.59}}, {"eV_higher": 0.46, "net_spin_moment_mu_B": 1, "new_bonds_angstrom": {"Si116–H287": 1.46, "C121–H285": 1.17, "Si136–H284": 1.54, "Si136–H285": 1.71, "Si141–H286": 1.53, "Si147–H284": 1.67, "Si147–H286": 1.79}}, {"eV_higher": 0.5, "net_spin_moment_mu_B": 1, "new_bonds_angstrom": {"Si116–H287": 1.45, "C128–H286": 1.19, "Si136–H284": 1.75, "Si136–H285": 1.64, "Si141–H285": 1.54, "Si141–H286": 1.65, "Si147–H284": 1.53}}]}, "charge 0": {"r²SCAN": [{"eV_higher": 0.63, "net_spin_moment_mu_B": 0, "new_bonds_angstrom": {"Si116–Si136": 2.39, "Si136–H284": 1.57, "Si136–H287": 1.62, "Si141–H286": 1.69, "Si141–H287": 1.62, "Si147–H284": 1.68, "Si147–H286": 1.61, "C151–H285": 1.1}, "broken_bonds_angstrom": {"Si136–C151": 3.18}}, {"eV_higher": 2.19, "net_spin_moment_mu_B": 0, "new_bonds_angstrom": {"Si116–H287": 1.47, "C122–H284": 1.1, "Si136–H284": 1.77, "Si136–H285": 1.47, "Si141–H285": 1.6, "Si141–H286": 1.61, "Si147–H286": 1.62}, "broken_bonds_angstrom": {"C122–Si136": 2.52}}]}}, "charges_tried_and_not_held_with_the_passivant": {"r²SCAN": {"+4": "a hole lay in the stack's own filled states, wholly or in part", "+3": "a hole lay in the stack's own filled states, wholly or in part"}}, "run_times": ["r²SCAN relaxation in our DFT code, 53 runs (282 to 284 atoms): 42 to 1,029 s each on 16 vCPUs (AMD EPYC, Intel Xeon, Intel Xeon 6975P-C).", "search of the defect's forms with the learned potential PET-MAD, 6 runs (282 to 286 atoms): 325 to 948 s each on 16 vCPUs (AMD EPYC, Intel Xeon).", "r²SCAN single point with a search for lower states in our DFT code, 4 runs (283 to 284 atoms): 96 to 129 s each on 16 vCPUs (AMD EPYC).", "r²SCAN rough single points on the proposed forms in our DFT code, 23 runs (282 to 286 atoms): 30 to 172 s each on 16 vCPUs (AMD EPYC, AMD EPYC 9755, Intel Xeon, Intel Xeon 6975P-C).", "r²SCAN relaxation in our DFT code, 75 runs (282 to 286 atoms): 10 to 33 s each on one H100.", "relaxations with a learned potential, and not DFT, 22 runs (282 to 286 atoms): 6 to 15 s each on one shared H100.", "r²SCAN single point with a search for lower states in our DFT code, 8 runs (282 to 286 atoms): 11 to 17 s each on one H100.", "HSE06 relaxation in our DFT code, 6 runs (283 to 284 atoms): 188 to 584 s each on 16 vCPUs (AMD EPYC).", "HSE06 single point with a search for lower states in our DFT code, 10 runs (282 to 286 atoms): 31 to 49 s each on one H100.", "HSE06 relaxation in our DFT code, 13 runs (282 to 286 atoms): 13 to 37 s each on one H100.", "HISS single point with a search for lower states in our DFT code, 8 runs (282 to 286 atoms): 46 to 60 s each on one H100.", "HISS single point with a search for lower states in our DFT code (283 atoms): 56 s on one H200.", "TASK single point with a search for lower states in our DFT code, 8 runs (282 to 286 atoms): 11 to 23 s each on one H100.", "TASK single point with a search for lower states in our DFT code (283 atoms): 86 s on 16 vCPUs (AMD EPYC).", "r²SCAN displacements of hydrogen in our DFT code (286 atoms): 980 s on 16 vCPUs (Intel Xeon 6975P-C).", "HSE06 relaxation in our DFT code (284 atoms): 21 s on one H200.", "HSE06 single point with a search for lower states in our DFT code, 2 runs (284 atoms): 29 to 39 s each on one H200."]}